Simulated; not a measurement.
{"material": "amorphous Hf₅₈Ti₃₃Si₉ oxide", "family": "amorphous high-κ oxides", "design": {"base": "Hf", "second": "Si", "second_percent": 9, "third": "Ti", "third_percent": 33, "fourth": null, "fourth_percent": 0, "nitrogen": 0}, "nominal_atomic_percent": {"Hf": 19.33, "O": 66.67, "Si": 3.0, "Ti": 11.0}, "method": "One cell of this glass, which learned potentials quenched from the melt and DFT then relaxed. One cell's values scatter about the glass's. Springs kept the hot anions from pairing. So fast a quench leaves more disorder than a real glass has, and the composition may really crystallise or unmix. VASP then calculated the cells in r²SCAN+rVV10 at one k-point, without spin. A cell counts as relaxed if no force is over 0.15 eV/Å. A learned potential proposes how the ions follow a strain or a field, and directions in which it slides are pinned. That can leave one cell's modulus a fifth too high. The moduli are Voigt's averages, an upper bound. Neighbours are counted within 1.32 times the cation's usual distance to its three nearest anions, and their means are over the cations. The mean bond length averages each kind of bond's median. The formation energy is from the elements' crystals and molecules, whose runs had their own cutoff and k-meshes, with no correction. The electrons' responses are plain r²SCAN's. The spectrum is of independent electrons on a finer mesh, with the empty bands raised by HSE06's shift. Tauc's line is fitted where α is 30,000 to 200,000 per cm, and no gap is given where it ends well below the cells' lowest transitions. The index is at 633 nm, from ε∞ in a finite field, with that spectrum's dispersion.", "check_against_measurements": {"summary": "Against measurements on dense films and bulk glasses of oxides and oxynitrides, this method's mean error, and its root-mean-square error in a change, were: density 1% low and 5% (45 cases); Young's modulus 18% low and 21% (29 cases); index 1% high and 3% (34 cases); dielectric constant κ 3% low and 37% (76 cases); Tauc gap 13% low and 23% (31 cases, and 1 with no value). Over amorphous materials of all sorts, they were 1% high and 2% for 50 bond lengths, and 1% high and 13% for 53 coordination numbers. No formation energy or thermal conductivity was compared.", "properties": {"density": {"bar": "met", "least_change_taken_as_resolved": "12%"}, "Young's modulus": {"bar": "missed, with an error in a change of 21% (23% among films), against a bar of 11% and 64% for predicting no change", "least_change_taken_as_resolved": "26%"}, "refractive index": {"bar": "missed, with an error in a change of 4.1% among films, against a bar of 3.5% and 19% for predicting no change", "least_change_taken_as_resolved": "7%"}, "dielectric constant κ": {"bar": "missed, with an error in a change of 37% (45% among films), against a bar of 15% and 90% for predicting no change", "least_change_taken_as_resolved": "57%"}, "Tauc gap": {"bar": "missed, with an error in a change of 23%, against a bar of 9% and 39% for predicting no change", "least_change_taken_as_resolved": "26%"}, "mean bond length": {"bar": "missed, with an error in a change of 2.7% among films, against a bar of 2% and 22% for predicting no change", "least_change_taken_as_resolved": "4%"}, "mean coordination number": {"bar": "missed, with an error in a change of 13% (15% among films), against a bar of 10% and 69% for predicting no change", "least_change_taken_as_resolved": "17%"}}}, "atoms_in_the_cell": {"Hf": 19, "O": 66, "Si": 3, "Ti": 11}, "density_g_per_cm3": 7.124, "youngs_modulus_gpa": 141.61, "mean_coordination": 5.939, "mean_bond_length_angstrom": 2.019, "formation_energy_ev_per_atom": -3.523, "static_dielectric_constant": 19.645, "refractive_index": 2.155, "tauc_gap_ev": 4.446, "bulk_modulus_gpa": 106.124, "shear_modulus_gpa": 55.42, "electronic_dielectric_constant": 4.465, "hse06_gap_between_levels_at_gamma_ev": 4.6, "failures": [], "structure_from_the_learned_potential": {"cubic_cell_side_angstrom": 10.585, "positions_angstrom": {"Hf": [[3.191, 10.086, 9.101], [1.129, 0.838, 7.042], [10.063, 3.554, 6.233], [1.87, 6.47, 8.943], [0.647, 4.05, 3.163], [8.51, 0.008, 6.716], [7.601, 2.836, 4.25], [2.419, 2.175, 0.109], [9.752, 9.055, 9.467], [5.996, 3.239, 1.379], [4.492, 8.335, 3.7], [7.421, 3.269, 8.12], [4.957, 4.544, 9.248], [4.553, 7.206, 0.492], [4.944, 0.454, 6.292], [2.058, 8.608, 5.578], [4.67, 0.346, 1.8], [6.977, 6.003, 3.568], [1.792, 8.614, 1.44]], "O": [[8.782, 0.255, 10.359], [4.919, 4.946, 0.713], [7.285, 1.229, 7.882], [5.141, 3.339, 7.591], [7.326, 4.167, 2.607], [0.471, 9.79, 0.241], [6.813, 7.23, 7.329], [2.724, 6.548, 1.275], [9.475, 5.27, 7.046], [2.154, 3.737, 1.512], [1.261, 2.918, 7.072], [10.246, 4.761, 1.501], [0.679, 4.885, 5.165], [3.314, 0.681, 3.272], [2.215, 9.545, 7.423], [9.304, 3.152, 8.743], [5.229, 6.69, 2.596], [0.98, 4.761, 9.528], [8.594, 8.6, 5.92], [0.508, 7.366, 10.228], [4.926, 0.012, 8.313], [8.692, 9.243, 3.145], [8.559, 7.874, 10.579], [1.249, 7.02, 7.015], [3.854, 6.191, 9.32], [8.889, 5.457, 10.091], [8.36, 6.725, 2.296], [6.39, 1.627, 2.544], [1.404, 0.002, 5.089], [3.289, 3.286, 9.275], [4.569, 3.766, 3.053], [2.985, 0.214, 0.474], [1.873, 1.064, 8.978], [6.236, 7.58, 4.788], [3.538, 3.923, 5.466], [2.72, 5.059, 7.412], [0.292, 2.242, 0.433], [0.25, 7.869, 4.951], [6.788, 5.145, 8.636], [8.685, 6.409, 4.731], [7.877, 0.817, 4.754], [8.882, 1.203, 2.292], [4.062, 8.849, 1.665], [5.976, 10.418, 0.296], [9.492, 3.454, 4.184], [4.306, 2.2, 0.96], [5.482, 2.101, 5.057], [1.241, 2.251, 3.681], [2.344, 5.254, 3.566], [0.91, 10.545, 2.43], [9.902, 1.459, 6.302], [6.506, 2.97, 10.047], [10.224, 10.104, 7.755], [4.038, 9.536, 5.387], [2.927, 8.312, 10.008], [7.777, 9.407, 8.56], [3.372, 7.014, 5.291], [6.196, 4.512, 4.836], [0.188, 7.524, 2.216], [6.2, 7.352, 10.034], [5.86, 9.81, 3.186], [3.205, 1.43, 6.646], [2.435, 8.547, 3.47], [9.39, 7.48, 8.155], [7.96, 3.231, 6.201], [6.524, 9.76, 6.246]], "Si": [[1.742, 0.714, 3.63], [4.872, 3.558, 4.641], [6.989, 8.205, 6.093]], "Ti": [[10.117, 4.025, 10.196], [3.183, 3.177, 7.339], [10.126, 0.695, 1.1], [2.396, 5.517, 5.632], [9.534, 7.733, 3.615], [7.599, 6.855, 9.005], [9.597, 6.599, 0.862], [3.322, 4.97, 2.089], [7.048, 0.162, 9.505], [7.587, 0.069, 3.124], [9.837, 6.916, 6.474]]}}, "structure_relaxed_by_dft": {"cubic_cell_side_angstrom": 10.564, "positions_angstrom": {"Hf": [[3.194, 10.076, 9.1], [1.123, 0.835, 7.037], [10.039, 3.538, 6.224], [1.879, 6.47, 8.929], [0.653, 4.055, 3.16], [8.493, 0.012, 6.688], [7.617, 2.809, 4.196], [2.402, 2.174, 0.114], [9.723, 9.055, 9.457], [5.974, 3.233, 1.36], [4.472, 8.304, 3.707], [7.378, 3.255, 8.062], [4.948, 4.554, 9.219], [4.555, 7.204, 0.504], [4.94, 0.457, 6.273], [2.059, 8.589, 5.585], [4.65, 0.345, 1.81], [6.965, 5.988, 3.552], [1.805, 8.642, 1.449]], "O": [[8.727, 0.265, 10.355], [4.901, 4.931, 0.704], [7.272, 1.214, 7.85], [5.15, 3.317, 7.574], [7.311, 4.154, 2.583], [0.449, 9.787, 0.261], [6.804, 7.207, 7.314], [2.72, 6.541, 1.273], [9.421, 5.258, 7.024], [2.139, 3.729, 1.518], [1.261, 2.915, 7.062], [10.231, 4.762, 1.486], [0.684, 4.881, 5.174], [3.308, 0.676, 3.284], [2.211, 9.527, 7.435], [9.29, 3.15, 8.681], [5.212, 6.662, 2.589], [0.987, 4.748, 9.504], [8.579, 8.587, 5.894], [0.505, 7.363, 10.189], [4.935, 0.023, 8.307], [8.704, 9.246, 3.095], [8.547, 7.853, 10.555], [1.266, 6.999, 7.0], [3.846, 6.198, 9.317], [8.878, 5.448, 10.054], [8.348, 6.713, 2.282], [6.373, 1.605, 2.512], [1.401, 10.559, 5.098], [3.296, 3.28, 9.261], [4.56, 3.748, 3.04], [2.952, 0.202, 0.501], [1.883, 1.076, 8.97], [6.225, 7.56, 4.77], [3.538, 3.905, 5.467], [2.756, 5.053, 7.417], [0.275, 2.234, 0.437], [0.256, 7.847, 4.94], [6.788, 5.123, 8.612], [8.673, 6.396, 4.71], [7.852, 0.79, 4.744], [8.851, 1.262, 2.33], [4.051, 8.838, 1.683], [5.922, 10.347, 0.282], [9.486, 3.465, 4.167], [4.287, 2.188, 0.946], [5.472, 2.08, 5.034], [1.255, 2.271, 3.72], [2.347, 5.254, 3.567], [0.893, 10.544, 2.446], [9.89, 1.453, 6.257], [6.485, 2.961, 10.012], [10.198, 10.101, 7.752], [4.026, 9.509, 5.386], [2.917, 8.306, 10.005], [7.753, 9.381, 8.542], [3.377, 7.0, 5.277], [6.193, 4.5, 4.814], [0.194, 7.525, 2.203], [6.198, 7.295, 10.024], [5.847, 9.785, 3.197], [3.201, 1.414, 6.643], [2.421, 8.532, 3.475], [9.373, 7.471, 8.133], [7.946, 3.202, 6.157], [6.508, 9.737, 6.241]], "Si": [[1.732, 0.725, 3.645], [4.869, 3.544, 4.63], [6.973, 8.184, 6.077]], "Ti": [[10.089, 4.013, 10.144], [3.173, 3.16, 7.343], [10.068, 0.704, 1.115], [2.401, 5.504, 5.631], [9.521, 7.723, 3.601], [7.607, 6.823, 8.982], [9.604, 6.586, 0.86], [3.315, 4.965, 2.083], [6.989, 0.142, 9.468], [7.556, 0.055, 3.115], [9.813, 6.895, 6.453]]}}, "run_times": ["melt and quench on the learned potential PET-MAD-S 1.6 (with VASP's single points, to correct its pressure), 6 runs (99 to 102 atoms): 7,117 to 8,362 s each on 4 vCPUs (AMD EPYC).", "r²SCAN+rVV10 relaxation in VASP, 6 runs (99 to 102 atoms): 370 to 2,966 s each on 16 vCPUs (AMD EPYC, Intel Xeon).", "r²SCAN response to a field in VASP, 4 runs (99 to 102 atoms): 1,689 to 2,673 s each on 16 vCPUs (AMD EPYC, Intel Xeon).", "r²SCAN+rVV10 force constants in VASP, 4 runs (99 to 102 atoms): 881 to 2,260 s each on 16 vCPUs (AMD EPYC, Intel Xeon).", "r²SCAN+rVV10 elastic constants in VASP, 6 runs (99 to 102 atoms): 1,069 to 3,431 s each on 16 vCPUs (AMD EPYC, Intel Xeon).", "HSE06 levels in VASP, 4 runs (99 to 102 atoms): 187 to 385 s each on 16 vCPUs (AMD EPYC, Intel Xeon).", "r²SCAN optical spectrum in VASP, 4 runs (99 to 102 atoms): 658 to 1,050 s each on 16 vCPUs (AMD EPYC, Intel Xeon)."]}